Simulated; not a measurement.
{"formula": "SrWO4", "space_group": "I4_1/a", "property": "core-level binding energy in X-ray photoemission", "of": {"line": "Sr 3d5/2"}, "method": {"name": "HSE06 without the valence electrons' spin–orbit coupling, with a core electron taken out of one atom in a supercell of 96 atoms, and the valence electrons relaxed (ΔSCF)", "program": "dft", "known_error": "In our tests without moments, this calculation in HSE06 put 15 measured lines of elements past Ti too low by 0.4 to 2.8 eV, so only differences between one element's crystals should be set against measurements."}, "notes": ["The hole leaves the supercell charged. The DFT code adds 0.55 eV for its periodic images, with the electrons' permittivity of 3.3 to 3.4 that it gives in r²SCAN.", "Counted from the valence band's top, an energy tells as much of that top as of the atom's charge, and a spectrum that is counted from the Fermi level would lie higher.", "The energies are the calculation's own, with no measured line to set their scale. In the supercell, the DFT code's search for a lower state of the electrons was off. Satellites, vibrations and surfaces are left out.", "The remaining notes are on the crystal's structure and ground state.", "In a wide-gap oxide of Ti, V, Nb, Ta, Mo or W, the gap in r²SCAN is typically 0 to 15% below the measured edge of absorption, by our tests."], "values": {"binding_energy_from_the_valence_band_top_eV": 128.97, "counted_from": "the valence band's top"}, "structure": {"origin_choice": 2, "cell": {"a": 5.431, "c": 11.93}, "sites": [["Sr", "4a", 0, 0.25, 0.125], ["W", "4b", 0, 0.25, 0.625], ["O", "16f", 0.1411, 0.015, 0.7076]], "relaxed_in": "r²SCAN", "starting_structure": "a calculated one from the Materials Project"}, "ground_state": {"method": "r²SCAN", "program": "dft", "energy_above_hull_meV_per_atom": 0, "magnetic_order": "none"}, "notes_on_the_results": {"notes": ["The same calculation in plain r²SCAN gives 131.06 eV. Part of that difference is the core's own, and alike in all of the element's crystals."]}, "run_times": {"this_property": ["HSE06 single point (12 atoms, 72 k-points): 16 s on 16 vCPUs (AMD EPYC).", "r²SCAN DFPT permittivity and Born charges with their ground state (12 atoms, 75 k-points, 75-point k-mesh for the density and further k-points of its own for the field's response): 7 s on 16 vCPUs (AMD EPYC).", "pydefect, image-charge correction: 2 s on 4 vCPUs (AMD EPYC).", "HSE06 ΔSCF core-level binding energy from a ground state and a spin-polarised core-hole run (96 atoms, 9 k-points): 49 min on 32 vCPUs (AMD EPYC).", "r²SCAN single point (12 atoms, 72 k-points): 6 s on 4 vCPUs (AMD EPYC).", "r²SCAN ΔSCF core-level binding energy from a ground state and a spin-polarised core-hole run (96 atoms, 9 k-points): 1.9 min on 16 vCPUs (AMD EPYC).", "Together these used 27 vCPU-hours."]}}